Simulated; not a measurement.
{"property": "formation energy and charge levels of a defect in a 2D semiconductor or insulator", "host": "monolayer ZrS₂ (1T)", "formula": "ZrS2", "defect": "Se on a site of S", "symbol": "Se_S", "series": ["Atoms on a site of S, in monolayer ZrS₂, with what is put in changing", "Monolayers with Se on the site of an anion, with the host changing"], "method": "Plane-wave PAW DFT in our DFT code, on a free-standing monolayer that repeats only in its plane, with no symmetry and no vibrations. r²SCAN+rVV10 made 70 rough relaxations in a cell of 36 sites at one k-point, from different sites, remade bonds, random moves and net spins, and from the lowest neutral shapes among 120 relaxations in the learned potential PET-MAD and in another. r²SCAN+rVV10 relaxed the lowest few at each charge in the main cell of 108 sites at Γ, and HSE06, which has no dispersion here, relaxed the lowest few of those, and each charge's shape at the next. r²SCAN+rVV10 also tried HSE06's lowest. rev-vdW-DF2 relaxed only r²SCAN+rVV10's lowest, or failing that HSE06's. Each of these three functionals has its own lattice, which is held. Forces were brought under 0.025 eV/Å. The charges from −2 to +2 were tried. The screened hybrid is a single point on HSE06's structure. It is r²SCAN with a share of exact exchange that follows the sheet's calculated screening, from 9% at short range to 100% at long range. Spin–orbit coupling is only in the values that name it, which are single points with any moment along the normal. Each listed charge's lowest state in the main cell was tested by our DFT code's search for lower electronic states. A charged cell is corrected to a lone defect by our own form of the dielectric-slab correction (after Komsa and others, Phys. Rev. X 4, 031044), with r²SCAN+rVV10's static polarisabilities and the far atoms' potentials. VASP 6.6.1 repeated r²SCAN+rVV10's structures as single points.", "lab_check_and_known_error": "This kind missed its lab check for levels, sites and ionisation energies, and passed it for the type of doping. The levels were measured by tunnelling in Mo and W dichalcogenides on substrates, while these sheets are free, and are themselves uncertain by 0.1 to 0.35 eV. With spin–orbit shifts added, HSE06's one-electron levels missed 21 measured depths by 0.30 eV on average (14% of the gap, against a mark of 10%), mostly by being shallower, and ordered 87% of clearly different pairs rightly. Its charge transition levels missed 12 by 0.29 eV (15%), the screened hybrid's by 0.27 (14%), and both ordered only 55% rightly. HSE06 had the measured type of doping in 24 of 26 cases, and the site, shape or spin in 10 of 14, some of them measured on thicker crystals, and two hosts' ionisation energies missed by 3% on average. Before doubtful measurements were set aside those were 25 of 29, 10 of 15 and, for three hosts, 6%. No formation energy was checked against a measurement. In r²SCAN+rVV10, and mostly in Mo and W dichalcogenides, a cell about twice as large moved formation energies and levels by 0.02 eV on average (under 1% of the mean energy or gap), though a shallow carrier's can move by 0.2. In that functional VASP repeated 49 formation energies to 0.02 eV on average (0.7% of their mean size), and 99 levels to under 0.01 eV (0.3% of the gap). In 59 cases from across this kind, a search with three times the starts found an HSE06 state that was over 0.1 eV lower (4% of a typical gap) at 10 of 195 charges, by up to 0.85 eV, though at none in a Mo or W dichalcogenide.", "definitions": "A defect counts as named while its guests stay near their sites and no other atom leaves its own by most of a bond. Other defects of the same atoms, such as swaps, weren't searched in full. Charge transition levels are thermodynamic, between the lowest shapes and spins found at each charge, and include the weakly screened energy of charging a sheet in vacuum. Of the band gaps, only the screened hybrid's and G₀W₀'s have that energy too, so a level just beyond another method's edge (a negative depth) can be inside a free sheet's gap. The screened hybrid's depths can be a few tenths of an eV too large, as its gap is mostly wider than G₀W₀'s and lacks spin–orbit coupling. A substrate or a dielectric would narrow the gap, and make donors and acceptors shallower. A carrier spreads over the cell if its mean weight on the outer half of the atoms is over 60% of that on all. A charge that is only such a carrier isn't counted, and a method that doesn't hold a charge has no value for its levels. A defect that is positive at mid-gap acts as a donor, and one that is negative as an acceptor, while a neutral one may still be a deep trap. There two charges are given where a level lies within 0.1 eV, and a neutral defect's spread carrier counts as given up. The screening length is 2π times the in-plane polarisability. One-electron levels are Kohn–Sham eigenvalues above that method's valence band, aligned by the far atoms with no charge correction. They're among the ten bands on either side of the last filled one, less those that spread over the cell. Without spin or spin–orbit coupling each holds two electrons. HSE06's solid reservoirs have r²SCAN+rVV10's cells, which are scaled to its own minimum unless they hold layers, chains or molecules. In a limit that is rich in one of the host's elements, the monolayer sets the other's, and no further compound is considered. A method in which the monolayer is unstable against its elements has no such limits. Heights count from the bent sheet, and nearest atoms are in Å from the defect's middle, with z along the normal. Moments are Hirshfeld's. A small v is a vacancy.", "notes": ["In HSE06 the level to the charge +1 lies well inside the valence band, and isn't listed.", "At the charge -1, HSE06 didn't hold a further electron at the defect.", "At the charge -2, r²SCAN+rVV10 didn't hold a further electron at the defect.", "In HSE06 and the screened hybrid the charge +2 is stable over less than 0.15 eV, which is within the method's error."], "host_values": {"lattice_constants_Å": {"HSE06": [3.678], "r²SCAN+rVV10": [3.678], "rev-vdW-DF2": [3.664]}, "bonds_in_HSE06_Å": {"Zr–S": [2.56]}, "band_gap_eV": {"HSE06": 2.05, "screened hybrid": 2.86, "r²SCAN+rVV10": 1.54, "rev-vdW-DF2": 1.14, "r²SCAN+rVV10 with spin–orbit coupling": 1.49, "G₀W₀ from r²SCAN, on HSE06's structure": 2.77}, "valence_band_from_the_vacuum_eV": {"HSE06": -7.11, "screened hybrid": -7.51, "r²SCAN+rVV10": -6.8, "rev-vdW-DF2": -6.59, "r²SCAN+rVV10 with spin–orbit coupling": -6.76}, "static_screening_length_in_r²SCAN+rVV10_Å": 122.3, "carriers_trapped_by_the_perfect_sheet": {"about": "In the same cells and methods, the sheet with no defect was searched for a pair of holes or of electrons that traps itself, from joined atoms and broken bonds, and in HSE06 for a single carrier, from a few distortions. A positive depth means that they are lower trapped than in the band, and a negative one that the state is metastable. No barrier to trapping was calculated, and none of this was checked against a measurement.", "states": [{"carriers": "two holes", "structure_in_HSE06": "Of the host's atoms, these have drawn together: S–S from 3.68 to 2.08 Å. Of the host's atoms, these have drawn apart: S–Zr from 2.56 to 3.67 Å (×2). The sheet bends by 0.3 Å across the cell.", "transition": "(+2/0)", "above_the_valence_band_eV": {"HSE06": -0.04, "screened hybrid": 0.24, "r²SCAN+rVV10": -0.44}}]}, "formation_energy_eV_per_formula_unit": {"HSE06": -5.29, "r²SCAN+rVV10": -5.19, "rev-vdW-DF2": -4.7}}, "formation_energy_when_neutral_eV": {"from solid Se (P3_121) and α-S": {"HSE06": 0.3, "r²SCAN+rVV10": 0.36, "rev-vdW-DF2": 0.41, "r²SCAN+rVV10 in VASP": 0.36}, "on the two limits": "They are lower bounds, since a guest's own compounds with the host's elements may form first, which can raise them by several eV.", "Zr-rich, with Se from solid Se (P3_121)": {"HSE06": -2.35, "r²SCAN+rVV10": -2.24, "rev-vdW-DF2": -1.94}, "S-rich, with Se from solid Se (P3_121)": {"HSE06": 0.3, "r²SCAN+rVV10": 0.36, "rev-vdW-DF2": 0.41}}, "charge_with_the_Fermi_level_at_mid_gap": {"HSE06": "0", "screened hybrid": "0", "r²SCAN+rVV10": "0", "rev-vdW-DF2": "0"}, "charges_stable_within_the_gap": {"HSE06": [2, 0], "screened hybrid": [2, 0]}, "charge_transition_levels": [{"transition": "(+2/0)", "caution": "Some of these results are doubtful; see the notes after them.", "from_the_vacuum_eV": {"HSE06": -7.02, "screened hybrid": -7.13, "r²SCAN+rVV10": -7.1, "rev-vdW-DF2": -7.01, "r²SCAN+rVV10 with spin–orbit coupling": -7.1, "r²SCAN+rVV10 in VASP": -7.11}, "above_the_valence_band_eV": {"HSE06": 0.09, "screened hybrid": 0.38, "r²SCAN+rVV10": -0.3, "rev-vdW-DF2": -0.42, "r²SCAN+rVV10 with spin–orbit coupling": -0.34}, "below_the_conduction_band_eV": {"HSE06": 1.97, "screened hybrid": 2.48, "r²SCAN+rVV10": 1.83, "rev-vdW-DF2": 1.56, "r²SCAN+rVV10 with spin–orbit coupling": 1.83}, "notes_on_the_results": {"caution": ["In HSE06 and the screened hybrid the perfect sheet's own level for trapped holes is deeper than this one or within 0.2 eV of it, so in this step the defect holds them little better, if at all. In HSE06 and the screened hybrid the two carriers come together (negative U), as no stable state was found at the charge +1."]}}], "agreement_of_the_methods": "HSE06, r²SCAN+rVV10 and rev-vdW-DF2 agree on the sign of the formation energy from the elements, and span 0.11 eV, or 27% of the largest. HSE06, screened hybrid, r²SCAN+rVV10 and rev-vdW-DF2 agree on its charge at mid-gap. From the vacuum, the 4 functionals' (+2/0) levels span 0.12 eV, or 6% of HSE06's gap.", "states": [{"charge": 2, "method": "HSE06", "net_spin_μB": 0, "structure": "One Se lies 0.39 Å outwards and 0.73 Å sideways from a site of S, with 1 S at 2.23 Å and 2 Zr at 2.75 and 2.89 Å. From it, that site's other neighbours are 1 Zr at 3.66 Å. Of the host's atoms, these have drawn apart: S–Zr from 2.56 to 3.60 Å. The sheet bends by 0.3 Å across the cell.", "Bader_charges_e": ["Se -0.36"], "one_electron_levels_in_the_gap_eV": {"HSE06": [], "r²SCAN+rVV10 with spin–orbit coupling": []}, "charge_correction_eV": 1.77, "nearest_atoms": ["Se 0.00 0.00 1.61", "S 1.12 1.93 1.44", "Zr 1.69 0.35 -0.54", "Zr -2.16 0.47 -0.25", "Zr -0.19 -3.08 -0.36", "S -2.15 2.54 1.24", "S 3.42 -0.67 1.09", "S -1.92 -3.79 1.32", "S 1.60 -3.79 1.23", "S -2.00 -1.73 -1.51", "S -3.81 -0.65 1.32", "S -0.28 1.46 -1.70", "S 1.59 -1.84 -1.70"]}, {"charge": 0, "method": "HSE06", "net_spin_μB": 0, "structure": "One Se lies 0.21 Å outwards from a site of S, with 3 Zr at 2.70 Å.", "Bader_charges_e": ["Se -1.02"], "one_electron_levels_in_the_gap_eV": {"HSE06": [], "r²SCAN+rVV10 with spin–orbit coupling": []}, "nearest_atoms": ["Se 0.00 0.00 1.66", "Zr 0.00 -2.14 0.03", "Zr -1.86 1.07 0.03", "Zr 1.85 1.07 0.02", "S -1.83 -1.05 -1.39", "S 0.00 2.11 -1.39", "S 1.82 -1.06 -1.40", "S 1.84 3.20 1.45", "S -1.85 3.20 1.45", "S 3.69 0.00 1.45", "S -1.85 -3.20 1.45", "S 1.85 -3.20 1.45", "S -3.70 0.00 1.46"], "next_states_found": [{"higher_by_eV": {"HSE06": 3.16}, "net_spin_μB": 2, "structure": "One Se lies 0.41 Å outwards and 0.70 Å sideways from a site of S, with 1 S at 2.24 Å and 2 Zr at 2.75 and 2.89 Å. From it, that site's other neighbours are 1 Zr at 3.67 Å. Of the host's atoms, these have drawn apart: S–Zr from 2.56 to 3.67 Å. The sheet bends by 0.2 Å across the cell."}]}], "run_times": ["r²SCAN+rVV10 single point in our DFT code (36 atoms): 11 s on 4 vCPUs (AMD EPYC).", "r²SCAN+rVV10 rough relaxations of the search, up to eight in turn, in our DFT code, 15 runs (36 atoms): 16 to 1,291 s each on 4 vCPUs (AMD EPYC, Intel Xeon).", "relaxations with a learned potential, and not DFT (36 atoms): 6 s on one shared H100.", "relaxations with the learned potential PET-MAD, and not DFT (36 atoms): 72 s on 16 vCPUs (AMD EPYC).", "r²SCAN+rVV10 single point in our DFT code, 4 runs (108 atoms): 29 to 86 s each on 16 vCPUs (AMD EPYC, Intel Xeon).", "r²SCAN+rVV10 relaxation in our DFT code, 7 runs (108 atoms): 46 to 162 s each on 16 vCPUs (AMD EPYC, Intel Xeon).", "HSE06 single point in our DFT code (108 atoms): 15 s on one H200.", "HSE06 relaxation in our DFT code, 3 runs (108 atoms): 127 to 1,919 s each on 16 vCPUs (AMD EPYC, Intel Xeon).", "HSE06 relaxation in our DFT code (108 atoms): 11 s on one H200.", "HSE06 relaxation in our DFT code, 2 runs (108 atoms): 22 to 24 s each on one H100.", "HSE06 search for a lower electronic state in our DFT code (108 atoms): 1,482 s on 16 vCPUs (Intel Xeon).", "r²SCAN+rVV10 search for a lower electronic state in our DFT code, 2 runs (108 atoms): 124 to 135 s each on 16 vCPUs (AMD EPYC).", "screened hybrid single point in our DFT code (108 atoms): 24 s on one H100.", "screened hybrid single point with a search for a lower electronic state in our DFT code (108 atoms): 1,707 s on 16 vCPUs (AMD EPYC).", "rev-vdW-DF2 single point in our DFT code (108 atoms): 21 s on 16 vCPUs (AMD EPYC).", "rev-vdW-DF2 relaxation with a search for a lower electronic state in our DFT code, 2 runs (108 atoms): 51 to 71 s each on 16 vCPUs (AMD EPYC).", "r²SCAN+rVV10 spin–orbit single point in our DFT code (108 atoms): 16 s on one H200.", "r²SCAN+rVV10 spin–orbit single point with a search for a lower electronic state in our DFT code (108 atoms): 236 s on 32 vCPUs (AMD EPYC).", "HSE06 search for a lower electronic state in our DFT code (108 atoms): 32 s on one H200.", "screened hybrid single point with a search for a lower electronic state in our DFT code (108 atoms): 38 s on one H200.", "r²SCAN+rVV10 spin–orbit single point with a search for a lower electronic state in our DFT code (108 atoms): 16 s on one H200."]}